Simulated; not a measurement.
{"formula": "DyOs2Si2", "space_group": "I4/mmm", "property": "plasma frequency and Fermi velocity", "method": {"name": "r²SCAN", "program": "Our DFT code and BoltzTraP2 26.3.1", "known_error": "In our tests on 28 metals, its plasma frequencies missed the measured ones by 13% in the median and were mostly too high, most of all in the magnets Fe and FeSn, at 1.7 and 2.6 times the measured."}, "notes": ["BoltzTraP2 interpolated the bands from 264 irreducible k-points. The sums over the Fermi surface are at 300 K, without spin–orbit coupling. The plasma frequency is Drude's, unscreened. All electrons are taken to have one mean free path λ, which isn't calculated. Correlations that make electrons heavier are left out.", "The remaining notes are on the crystal's structure and ground state.", "Dy is calculated as trivalent, with its 4f electrons held in the core, so their moment and levels are left out. Its PAW file is pslibrary's, regenerated with an added f projector that was set by agreement with VASP.", "The ground state's values with spin–orbit coupling are our DFT code's without it, plus the changes that VASP finds in r²SCAN, since our DFT code can't add it with our PAW files that hold 4f electrons in the core."], "structure": {"cell": {"a": 4.157, "c": 9.605}, "sites": [["Dy", "2a", 0, 0, 0], ["Os", "4d", 0, 0.5, 0.25], ["Si", "4e", 0, 0, 0.3711]], "relaxed_in": "r²SCAN", "starting_structure": "a calculated one from the Materials Project"}, "values": {"plasma_frequency_eV": 4.86, "rms_fermi_velocity_1e5_m_per_s": 5.47, "resistivity_times_mean_free_path_1e-16_ohm_m2": 11.9, "lowest_plasma_frequency_eV": 4.41, "highest_plasma_frequency_eV": 5.66, "resistivity_times_mean_free_path_along_best_axis_1e-16_ohm_m2": 9.09, "resistivity_times_mean_free_path_along_worst_axis_1e-16_ohm_m2": 14.1}, "ground_state": {"method": "r²SCAN", "program": "our DFT code", "energy_above_hull_meV_per_atom": 0, "magnetic_order_without_4f_moments": "none"}, "notes_on_the_results": {"notes": ["The plasma frequency is 4.41 eV in the ab plane and 5.66 along c, with a root mean square of 4.86. On their own k-mesh, these sums have 0.50 states per eV and atom at the Fermi level.", "The resistivity times λ is 14.1 × 10⁻¹⁶ Ω m² in the ab plane and 9.09 along c, with a harmonic mean of 11.9."]}, "run_times": {"this_property": ["Our DFT code, r²SCAN single point with band energies, 3 runs (5 atoms, 512 k-points): from 9 s (bands at 89 k-points) to 13 s (bands at 320 k-points) on 4 vCPUs (AMD EPYC), summing to 33 s.", "BoltzTraP2, band interpolation and Boltzmann transport, 2 runs (5 atoms, 5 bands): 10 s (89 irreducible k-points) and 10 s (264 irreducible k-points) on 4 vCPUs (AMD EPYC).", "Together these used 3.5 vCPU-minutes."]}}